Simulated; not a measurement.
{"series": "XPS lines: one dangling bond's passivants (at H133, a dangling bond on Si, backed by three Si) in a stack of nitrided SiO₂ on Si(001), by the passivant", "what_changes": "the passivant. The atom with the hole differs too, as each member says", "about": "These values are gathered from the members' own records, and the series may have further members that aren't given here. A pair of members is compared in the methods that have both. The methods disagree on it if two put it in opposite orders, each by more than any stated margin, and it's otherwise too close to tell if one is within that margin. Signs are counted likewise. A percentage is null where the mean size is within the margin. Agreement between methods doesn't show that they're right.", "quantities": [{"quantity": "the change that the defect makes in an atom's O 1s binding energy, in eV, with the defect in charge 0", "methods_and_checks": ["XPS binding energies by ΔSCF in VASP 6.6.1, with plane waves to 420 eV and PAW potentials, in the screened hybrid HSE06, the meta-GGA r²SCAN and the GGA PBEsol, each self-consistent. A binding energy is the total energy with one core electron taken from one atom, less the ground state's, with the atoms held. The valence electrons relax about the hole. The hole is spherical and has no spin, and the other core electrons are frozen, so there are no multiplets, spin–orbit splittings, satellites or widths. The structures were relaxed beforehand in our DFT code's HSE06. The runs have the one k-point (¼, ¼, ¼). The electron leaves the cell, and the hole's periodic images are removed by this study's own solution of Komsa and Pasquarello's model, with the layers' calculated optical permittivities. That leaves a lone hole at its nearest interface, with the thick layer on each side going on for ever, and with any layer of under 8.5 Å between them as it is. No layer has free carriers. The defect has the lowest form that a search found near its site, from starts that were built by rule or proposed by learned potentials. It's named as it was built, and its bonds show what it became. Only a few of the added and near atoms have a hole. Most near ones were picked for a bond to an added atom or for the largest change of their potential in our DFT code, so they aren't typical. Each charge has the spin that a search for lower electronic states found in our DFT code, and keeps it with the hole. Of the charges that stayed at the defect, those given are up to three that HSE06 has lowest as the Fermi level crosses the gap of Si, with the one at its top, and the neutral one of a bare O vacancy. None under −4 was tried, and those over +4 only for some impurities and added protons. The defect's own images are removed by that model too, with static permittivities, and its cell is lined up with the clean stack at the far atoms. Each binding energy is calculated as a difference from the same line in a gas, and put on an absolute scale by the measured O 1s at 539.9 eV in H₂O (as given in Huang, J. Chem. Theory Comput., 20, 7990, 2024). A shift uses no measured value. The valence edge of Si is its bulk's, at the layer's middle in the clean stack, in each functional's own bands, and a crystal's includes spin–orbit coupling. Its distance from this cell's last filled level is our DFT code's, with r²SCAN's for PBEsol. A measurement from the Fermi level is higher by that level's height over the edge. Against measurements, this study's HSE06 values (r²SCAN's at metals) were off on average by 0.32 eV (28.4%) in 55 shifts of atoms at interfaces or defects (with the right sign in 50 of the 51 of 0.3 eV or more), 0.33 eV (12.1%) in 16 shifts between layers (with the right sign in 16 of the 16 of 0.3 eV or more) and 0.42 eV (42% of a typical shift of 1 eV) in 38 lines counted from another element's or from a metal's Fermi level. Our marks are 25% with nine right signs in ten for each of the first two groups, and 0.5 eV for the third. By those, the first misses. Without GeO₂'s values, whose miss led us to change Ge's PAW file, the first group was 0.29 eV (26.6%) off, and the first misses. 49 more measured values have no calculated one. A measured peak's assignment to a bonding is itself often inferred, and some were measured on another shell, as Ga's and Ge's 3d. Of the shifts in the first two groups, O's 12 were 0.50 eV (32.1%) off. As a test of the frozen core, HSE06's shifts between gas molecules were set against all-electron ΔSCF in PySCF: O 1s was, on average over 15 shifts, 0.02 eV (1%) off. Each value is one atom's, in one small model, and atoms of one bonding differ by a few tenths of an eV in a glass. The core is frozen but for the hole."], "members": [{"member": "a dangling bond on Si, backed by three Si, with Cl (built at H133), 0.4 Å into the Si from interface 1: O218, 3.5 Å from the defect's centre, with bonds to two Si", "HSE06": -0.14, "r²SCAN": -0.13, "PBEsol": -0.12}, {"member": "a dangling bond on Si, backed by three Si, with F (built at H133), 0.6 Å into the Si from interface 1: O218, 3.4 Å from the defect's centre, with bonds to two Si", "HSE06": -0.1, "r²SCAN": -0.09, "PBEsol": -0.09}, {"member": "a dangling bond on Si, backed by three Si, with OH (built at H133), 0.1 Å into the Si from interface 1: O218, 2.8 Å from the defect's centre, with bonds to two Si", "HSE06": 0.32, "r²SCAN": 0.33, "PBEsol": 0.33}], "agreement": {"margin": 0.1, "all methods": {"on_each_member's_sign": {"agree": 2, "disagree": 0, "too_close_to_tell": 1}, "on_each_pair's_order": {"agree": 2, "disagree": 0, "too_close_to_tell": 1}}, "r²SCAN against HSE06": {"on_each_member's_sign": {"agree": 2, "disagree": 0, "too_close_to_tell": 1}, "on_each_pair's_order": {"agree": 2, "disagree": 0, "too_close_to_tell": 1}, "mean_difference": 0.01, "mean_absolute_difference_as_percent_of_the_mean_size": 5.4, "mean_absolute_difference_in_changes_between_members_as_percent_of_their_mean_size": 0.0}, "PBEsol against HSE06": {"on_each_member's_sign": {"agree": 2, "disagree": 0, "too_close_to_tell": 1}, "on_each_pair's_order": {"agree": 2, "disagree": 0, "too_close_to_tell": 1}, "mean_difference": 0.0133, "mean_absolute_difference_as_percent_of_the_mean_size": 7.1, "mean_absolute_difference_in_changes_between_members_as_percent_of_their_mean_size": 2.2}}}, {"quantity": "the change that the defect makes in an atom's Si 2p binding energy, in eV, with the defect in charge 0", "methods_and_checks": ["XPS binding energies by ΔSCF in VASP 6.6.1, with plane waves to 420 eV and PAW potentials, in the screened hybrid HSE06, the meta-GGA r²SCAN and the GGA PBEsol, each self-consistent. A binding energy is the total energy with one core electron taken from one atom, less the ground state's, with the atoms held. The valence electrons relax about the hole. The hole is spherical and has no spin, and the other core electrons are frozen, so there are no multiplets, spin–orbit splittings, satellites or widths. The structures were relaxed beforehand in our DFT code's HSE06. The runs have the one k-point (¼, ¼, ¼). The electron leaves the cell, and the hole's periodic images are removed by this study's own solution of Komsa and Pasquarello's model, with the layers' calculated optical permittivities. That leaves a lone hole at its nearest interface, with the thick layer on each side going on for ever, and with any layer of under 8.5 Å between them as it is. No layer has free carriers. The defect has the lowest form that a search found near its site, from starts that were built by rule or proposed by learned potentials. It's named as it was built, and its bonds show what it became. Only a few of the added and near atoms have a hole. Most near ones were picked for a bond to an added atom or for the largest change of their potential in our DFT code, so they aren't typical. Each charge has the spin that a search for lower electronic states found in our DFT code, and keeps it with the hole. Of the charges that stayed at the defect, those given are up to three that HSE06 has lowest as the Fermi level crosses the gap of Si, with the one at its top, and the neutral one of a bare O vacancy. None under −4 was tried, and those over +4 only for some impurities and added protons. The defect's own images are removed by that model too, with static permittivities, and its cell is lined up with the clean stack at the far atoms. Each binding energy is calculated as a difference from the same line in a gas, and put on an absolute scale by the measured Si 2p at 107.3 eV in SiH₄ (as given in Ozaki, arXiv:1607.05544, 2016). A shift uses no measured value. The valence edge of Si is its bulk's, at the layer's middle in the clean stack, in each functional's own bands, and a crystal's includes spin–orbit coupling. Its distance from this cell's last filled level is our DFT code's, with r²SCAN's for PBEsol. A measurement from the Fermi level is higher by that level's height over the edge. Against measurements, this study's HSE06 values (r²SCAN's at metals) were off on average by 0.32 eV (28.4%) in 55 shifts of atoms at interfaces or defects (with the right sign in 50 of the 51 of 0.3 eV or more), 0.33 eV (12.1%) in 16 shifts between layers (with the right sign in 16 of the 16 of 0.3 eV or more) and 0.42 eV (42% of a typical shift of 1 eV) in 38 lines counted from another element's or from a metal's Fermi level. Our marks are 25% with nine right signs in ten for each of the first two groups, and 0.5 eV for the third. By those, the first misses. Without GeO₂'s values, whose miss led us to change Ge's PAW file, the first group was 0.29 eV (26.6%) off, and the first misses. 49 more measured values have no calculated one. A measured peak's assignment to a bonding is itself often inferred, and some were measured on another shell, as Ga's and Ge's 3d. Of the shifts in the first two groups, Si's 36 were 0.20 eV (10.8%) off. As a test of the frozen core, HSE06's shifts between gas molecules were set against all-electron ΔSCF in PySCF: Si 2p was, on average over 5 shifts, 0.26 eV (12%) too large. Each value is one atom's, in one small model, and atoms of one bonding differ by a few tenths of an eV in a glass. The core is frozen but for the hole."], "members": [{"member": "a dangling bond on Si, backed by three Si, with Cl (built at H133), 0.4 Å into the Si from interface 1: Si124, bonded to the added Cl, with bonds to three Si and one Cl", "HSE06": 0.75, "r²SCAN": 0.73, "PBEsol": 0.68}, {"member": "a dangling bond on Si, backed by three Si, with F (built at H133), 0.6 Å into the Si from interface 1: Si124, bonded to the added F, with bonds to three Si and one F", "HSE06": 0.99, "r²SCAN": 0.98, "PBEsol": 0.91}, {"member": "a dangling bond on Si, backed by three Si, with N in place of the Si (built at H133 and Si124), 1.8 Å into the Si from interface 1: Si113, bonded to the added N, with bonds to three Si and one N", "HSE06": 1.02, "r²SCAN": 0.98, "PBEsol": 0.87}, {"member": "a dangling bond on Si, backed by three Si, with OH (built at H133), 0.1 Å into the Si from interface 1: Si124, bonded to the added O, with bonds to three Si and one O", "HSE06": 0.64, "r²SCAN": 0.64, "PBEsol": 0.59}], "agreement": {"margin": 0.1, "all methods": {"on_each_member's_sign": {"agree": 4, "disagree": 0}, "on_each_pair's_order": {"agree": 4, "disagree": 0, "too_close_to_tell": 2}}, "r²SCAN against HSE06": {"on_each_member's_sign": {"agree": 4, "disagree": 0}, "on_each_pair's_order": {"agree": 4, "disagree": 0, "too_close_to_tell": 2}, "mean_difference": -0.0175, "mean_absolute_difference_as_percent_of_the_mean_size": 2.1, "mean_absolute_difference_in_changes_between_members_as_percent_of_their_mean_size": 9.4}, "PBEsol against HSE06": {"on_each_member's_sign": {"agree": 4, "disagree": 0}, "on_each_pair's_order": {"agree": 4, "disagree": 0, "too_close_to_tell": 2}, "mean_difference": -0.0875, "mean_absolute_difference_as_percent_of_the_mean_size": 10.3, "mean_absolute_difference_in_changes_between_members_as_percent_of_their_mean_size": 22.5}}}]}